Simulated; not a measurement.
{"step": "cyclo[CH(CH3)CH2N(CH3)2SiHO]* → SiHOCH(CH2N(CH3)2)(CH3)*", "face": "Ni(111)", "about": "Part of a network of reactions for the thermal atomic layer deposition of Ni on itself. The slab was cut from the crystal at rev-vdW-DF2's lattice (a = 3.497 Å), and is 6.1 Å thick, with its lowest 50% of atoms held. It's a magnet in rev-vdW-DF2, with up to 0.7 μB on an atom, and the learned potentials that proposed its structures take no spin. In rev-vdW-DF2's tests of this slab with Cl, CO and an adatom, a finer k-mesh than the energies' moved an energy of adsorption by up to 0.01 eV (0.8%), a wider cell (where the site was the same) by 0.007 eV (0.4%), and more held layers by 0.01 eV (0.6%), where the percentages are of those energies' mean size. r²SCAN+rVV10 makes the clean slab a stronger magnet than rev-vdW-DF2 does (0.81 μB an atom against 0.65), and can stand apart on it: counted from CH₄ and H₂, it puts a C atom 0.48 eV higher, against at most 0.13 on the pure metals without spin.", "method": "Plane-wave PAW DFT in our DFT code. rev-vdW-DF2 made the structures and vibrations, from starts that learned potentials proposed, and r²SCAN+rVV10, optB88-vdW and RPBE are single points on those structures. optB88-vdW is close kin to rev-vdW-DF2, so their agreement shows little, and RPBE has no dispersion, so it binds large fragments too weakly. A star marks what is adsorbed. Each fragment is alone in its cell on a clean face, where a film that grows is crowded and rough. Energies are electronic, with no zero-point energy unless they say so. The slab is Ni64, with its lowest 32 atoms held, in a cell of 0.85 nm² by 25 Å, with a dipole correction. Its k-mesh is 2×2 shifted for structures and 3×3 shifted for energies, which are extrapolated from a Gaussian smearing of 0.2 eV. Each energy had a search for lower electronic states. rev-vdW-DF2's also tested for a magnet, and the other methods have spin only where it found one. Wavenumbers are with the slab held still, so by the reduced mass the stretch of a bond to one of its atoms is too low, by up to about half where that atom is much the lighter. Reactants and products are each at their lowest found, and apart, from runs that aren't among those timed here. Atoms count as bonded within 1.22 times the sum of their covalent radii plus 0.1 Å, and hollows of different stacking aren't told apart.", "search": "The learned potential PET-MAD began 36 scans and 80 guesses with the bonds half made, and refined the lowest, which it also tried at 24 other places. Another learned potential climbed from 32 copies of the lowest tops. DFT tried 4 of the lowest paths, and a lower one may exist. Moves between sites and conformers are taken to be faster than the step. One calculator jumped between all these structures, which is the likely cause of any warning on its trajectory's energy.", "known_errors": ["Against 15 barriers of small molecules on Ru, Rh, Ir and NiAl, derived from measurements (three are those of functionals that match molecular beams, one of them RPBE), the mean absolute error was 0.41 eV (46% of the mean size) in rev-vdW-DF2, 0.50 (55%) in r²SCAN+rVV10, 0.35 (39%) in optB88-vdW and 0.16 (18%) in RPBE. On average rev-vdW-DF2 put the 7 from the gas 0.56 eV (77%) too low, the 5 splittings on the surface 0.29 eV (31%) too low and the 3 recombinations 0.28 eV (22%) too high. In rev-vdW-DF2, 29 differences between them of over 0.2 eV (0.87 on average) were 58% off, and 86% had the right sign. So rev-vdW-DF2 missed our pass mark (0.2 eV and 25%, with differences under 50% off and 85% right in sign). RPBE met it. Trends between faces are barely tested. No measured case had a halogen, a precursor or a large ligand, or was on Mo or a silicide.", "A random 162 steps were searched again on PET-MAD alone, about three times as hard and from another seed. In rev-vdW-DF2 its top was over 0.1 eV lower (about 14% of a typical barrier) in 24, and that much higher in 11. Only 10 of the lower ones were converged saddles that lead to the products, and those were at most 0.5 eV lower.", "As a test of the program alone, VASP made r²SCAN+rVV10 single points on the same structures for 1099 steps of smaller fragments without spin. Its barriers differed from our DFT code's by a mean 0.004 eV (0.6% of their mean size), and by at most 0.03."], "outcome": "On the lowest proposed path DFT couldn't converge this step's saddle, so the barrier is only an estimate, which may be too high or too low. The top is no stationary point: DFT relaxed it with its reacting coordinates held where PET-MAD's path was highest, and with springs on any other bond within the adsorbate that was about to part. ", "reaction_energy_eV": {"rev-vdW-DF2": 0.27, "r²SCAN+rVV10": 0.12, "optB88-vdW": 0.22, "RPBE": 0.59, "range": "0.47 eV, 157% of their mean size (0.15 eV without RPBE)", "signs": "agree"}, "in_rev-vdW-DF2": {"apart": {"cyclo[CH(CH3)CH2N(CH3)2SiHO]*": "Si to 3 Ni; H to 1 Ni", "SiHOCH(CH2N(CH3)2)(CH3)*": "N to 1 Ni; Si to 3 Ni; H to 1 Ni"}, "at_the_top": {"bonds_to_the_slab_Å": {"Si19–Ni(s)": [2.17, 2.19, 2.25], "H20–Ni(s)": [1.55]}, "own_bonds_Å": {"C1–C5": 1.52, "C5–C7": 1.53, "C7–N10": 1.46, "N10–C11": 1.46, "N10–C15": 1.46, "Si19–H20": 1.77, "C5–O21": 1.44, "Si19–O21": 1.63}, "bader_charge_e": 0.49, "bader_charges_e": {"C1": 0.02, "C5": 0.49, "C7": 0.33, "N10": -0.97, "C11": 0.33, "C15": 0.32, "Si19": 1.63, "O21": -1.35}, "work_function_eV": {"clean": 5.33, "with_it": 3.98}, "d_band_centre_of_the_bonded_atoms_when_clean_eV": -1.46, "moment_of_the_cell_μB": {"clean": 41.45, "with_it": 39.94}, "largest_move_of_a_slab_atom_Å": 0.14, "structure_Å": "C1 0.00 0.00 4.20; H2 0.50 0.96 4.37; H3 -0.75 -0.15 4.99; H4 -0.52 0.04 3.23; C5 1.01 -1.14 4.21; H6 1.55 -1.15 5.18; C7 0.32 -2.49 3.99; H8 -0.17 -2.78 4.94; H9 -0.47 -2.38 3.22; N10 1.23 -3.53 3.50; C11 2.36 -3.80 4.39; H12 2.99 -4.56 3.93; H13 2.02 -4.17 5.38; H14 2.96 -2.89 4.53; C15 0.49 -4.75 3.22; H16 -0.33 -4.55 2.51; H17 0.04 -5.19 4.14; H18 1.16 -5.50 2.77; Si19 2.08 -1.34 1.66; H20 3.65 -2.15 1.64; O21 2.03 -0.89 3.23; Ni(s) 0.84 -2.01 0.01; Ni(s) 3.46 -2.02 0.10; Ni(s) 2.14 0.19 0.02"}}, "notes": ["In RPBE the top lies below the reactants or the products, so the barrier is only the rise to the higher of those."], "run_times": ["a search for a fragment's poses with the learned potential PET-MAD (85 atoms): 678 s on 16 vCPUs (AMD EPYC).", "a search for a step's saddles with the learned potential PET-MAD (85 atoms): 4,396 s on 16 vCPUs (Intel Xeon).", "rev-vdW-DF2 search for a saddle and its ends in our DFT code, with the learned potential PET-MAD choosing the steps (85 atoms): 2,496 s on 16 vCPUs (AMD EPYC).", "rev-vdW-DF2 relaxation of a slab in our DFT code (64 atoms): 78 s on 16 vCPUs (AMD EPYC).", "rev-vdW-DF2 single point on a slab in our DFT code, with a search for lower electronic states, 3 runs (64 to 85 atoms): 123 to 237 s each on 16 vCPUs (AMD EPYC).", "r²SCAN+rVV10 single point on a slab in our DFT code, with a search for lower electronic states, 2 runs (64 to 85 atoms): 859 to 1,082 s each on 16 vCPUs (AMD EPYC, Intel Xeon).", "optB88-vdW single point on a slab in our DFT code, with a search for lower electronic states, 2 runs (64 to 85 atoms): 218 to 463 s each on 16 vCPUs (AMD EPYC, Intel Xeon).", "RPBE single point on a slab in our DFT code, with a search for lower electronic states, 2 runs (64 to 85 atoms): 187 to 542 s each on 16 vCPUs (Intel Xeon).", "searches for saddles and their ends with a learned potential, and not DFT (85 atoms): 27 s on one shared H100.", "rev-vdW-DF2 force constants of an adsorbate by finite differences in our DFT code, 4 runs (85 atoms): 608 to 2,620 s each on 16 vCPUs (AMD EPYC, Intel Xeon)."]}